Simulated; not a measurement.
{"formula": "Mg2Ti3O8", "space_group": "P6_3mc", "property": "point defect", "of": {"defect": "Mn on Mg's site", "site": ["Mg", "2b", "1/3", "2/3", 0.3931]}, "method": {"name": "r²SCAN supercell at one k-point, searched from several starting structures in PBEsol, corrected for its size, and set against HSE06's band edges", "program": "VASP 6.6.1, with our DFT code for the band edges and the permittivity, our DFT code for the search for higher spins, and pydefect 0.10.1 for the correction", "known_error": "Twenty-nine levels of Ti to Cu, nearly all in tetrahedral semiconductors, were 0.2 eV from measured ones on average, but both in gaps of over 3.5 eV were 0.8 too high; formation energies were 0.5 eV off for Schottky and Frenkel pairs, nearly all in halides, and a like calculation of neutral oxygen vacancies was 0.8 eV off."}, "notes": ["The remaining notes are on the crystal's structure and ground state.", "In a wide-gap oxide of Ti, V, Nb, Ta, Mo or W, the gap in r²SCAN is typically 0 to 15% below the measured edge of absorption, by our tests."], "caution": "Some of these results are doubtful; see the notes after them.", "structure": {"cell": {"a": 5.915, "c": 9.341}, "sites": [["Mg", "2b", "1/3", "2/3", 0], ["Mg", "2b", "1/3", "2/3", 0.3931], ["Ti", "6c", 0.1628, 0.8372, 0.6726], ["O", "2a", 0, 0, 0.0649], ["O", "2b", "1/3", "2/3", 0.7856], ["O", "6c", 0.1634, 0.8366, 0.2713], ["O", "6c", 0.4811, 0.5189, 0.5503]], "relaxed_in": "r²SCAN", "starting_structure": "a calculated one from the Materials Project"}, "values": {"host_band_gap_eV": 4.39, "stable_charges": null, "transition_levels": [{"charges": "+5/+4", "above_valence_band_eV": null, "below_conduction_band_eV": null}, {"charges": "+4/+2", "above_valence_band_eV": null, "below_conduction_band_eV": null}, {"charges": "+2/+1", "above_valence_band_eV": 2.92, "below_conduction_band_eV": 1.47}, {"charges": "+1/0", "above_valence_band_eV": 3.12, "below_conduction_band_eV": 1.27}], "formation_energy_with_fermi_level_at_valence_band_top_eV": {"+5": null, "+4": null, "+3": -7.29, "+2": -6.09, "+1": -3.17, "0": -0.05}, "formation_energy_with_fermi_level_in_mid_gap_eV": -1.69, "growth_for_these_energies": {"favours_the_defect": "most", "chemical_potentials_from_elements_at_0_K_eV": {"Mn": -1.96, "Mg": -4.04}, "in_equilibrium_with": ["the phases into which the crystal would decompose, in its place", "solid MgTiO₃ from the Materials Project", "solid MnTiO₃ from the Materials Project"]}, "unpaired_electrons": {"+5": 2, "+4": 1, "+2": 3, "+1": 4, "0": 5}, "capture_of_a_carrier": {"charge_before": 1, "captures": "hole", "zero_phonon_line_eV": 2.92, "relaxation_energy_eV": 1.22, "mean_phonon_energy_meV": 65, "huang_rhys_factor": 18.8, "classical_barrier_to_nonradiative_capture_eV": 0.59, "emission_peak_if_radiative_eV": 1.7, "emission_width_at_300_K_eV": 0.72}}, "ground_state": {"method": "r²SCAN", "program": "our DFT code", "energy_above_hull_meV_per_atom": 48, "magnetic_order": "none"}, "notes_on_the_results": {"notes": ["Charges from +5 to −1 were calculated, in a supercell of 78 atoms whose images lie 10.2 Å apart. There, at one mean-value k-point, away from Γ, VASP relaxed 38 defect structures with PBEsol, and then, with r²SCAN, the best at each charge that the defect held. A relaxation stops, often at its first step in the second functional, once it is predicted to gain under 4 meV more in the first or 8 meV in the second, and that gain is counted. One that runs out of steps may have up to 50 meV left. The size correction (after Kumagai and Oba) uses a static permittivity of 8 to 83 by axis. Of two sites it is on the one that is lowest at a charge of +3, by 0.43 eV in PBEsol. Its other charges were started only there, and on another site its levels may differ.", "Aligned by the mean electrostatic potential, HSE06's valence-band top lies 0.69 eV below r²SCAN's, and its conduction-band bottom 0.55 eV above r²SCAN's, whose gap is 3.15 eV with the supercell's settings. Unless it is said below, a deep level stays put while those edges move, so its depth changes by that edge's shift.", "At a charge of +2, with three unpaired electrons and 93% of the atoms' spin on one Mn, it has 6 O at 1.91 to 1.95 Å, where Mg had 6 O at 2.08 to 2.11 Å. At a charge of +4, with one unpaired electron and 60% of the atoms' spin on one Mn, it has 6 O at 1.88 to 1.91 Å, where Mg had 6 O at 2.08 to 2.11 Å. At a charge of +1, with four unpaired electrons and 92% of the atoms' spin on one Mn, it has 6 O at 1.95 to 2.16 Å, where Mg had 6 O at 2.08 to 2.11 Å. At a charge of +5, with two unpaired electrons and 50% of the atoms' spin on one Mn, it has 6 O at 1.88 to 1.96 Å, where Mg had 6 O at 2.08 to 2.11 Å. At a charge of 0, with five unpaired electrons and 90% of the atoms' spin on one Mn, it has 6 O at 2.07 to 2.14 Å, where Mg had 6 O at 2.08 to 2.11 Å.", "These energies put the crystal 48 meV per atom above its competing phases of other formulas, so it is taken as level with them, which narrows the chemical potentials' range or fixes them.", "Where a closed shell's last filled and first empty orbitals lay close in energy and were at least partly localised, our DFT code relaxed it in r²SCAN both without spin and as a triplet. For the charge of +5, where they lay 0.46 eV apart, the triplet was then relaxed in VASP too, and there it lies 0.16 eV lower than the closed shell, and so takes its place. No state with opposed spins and no net moment was sought.", "At a charge of +1 the defect can capture a hole from the valence-band top, which frees 2.92 eV. The atoms then move, by 2.2 amu^½ Å in mass-weighted distance, and give 1.22 eV to phonons, so the emission peaks at 1.70 eV. Of that relaxation, 0.47 eV is the correction for the cell's size, mostly for the ions' polarisation beyond it. The motion and its forces are only those within the cell. By the forces that set off that motion, the phonons' mean energy is 65 meV, and so the Huang–Rhys factor is 19. That makes the band 0.66 eV wide at half its height in the cold, and 0.72 eV at 300 K. The two states' parabolas cross 0.59 eV up, which is the classical barrier to capture without light. Any error in HSE06's gap passes into these energies. Stiff modes rule the phonons' mean energy, so the Huang–Rhys factor is a lower bound. This isn't the light of a transition within Mn's own d or f shells, which wasn't calculated. The hole is taken from its band's edge, though by this method it first traps itself in this crystal, by 0.96 eV, which would lower the zero-phonon line by as much. In our tests in GaN, this method's emission peaks were 0.15 to 0.9 eV too low.", "Where Mn has a partly filled d or f shell, its levels are less sure, since r²SCAN misplaces such a shell. At a charge of +5 the correction for the cell's size is −0.6 eV. It takes the charge as a point, and hasn't been tested here at so high a charge, so what rests on that state is less sure than usual.", "This method gives each carrier all of its band edge's move from r²SCAN to HSE06, or none of it, though a carrier may really take a part. Carriers that several atoms near the defect share are given none, which may leave the calculated state too low at a charge of +5, +4 and +3. So the energy at a charge of +5 turns on that, and isn't settled. That leaves the list of stable charges and the levels (+5/+4) and (+4/+2) unsettled.", "These numbers aren't settled, and are only for information. The charges that came out stable are +5, +4, +2, +1 and 0.", "With the Fermi level at the valence-band top, the formation energy is 6.24 eV at a charge of −1. By these runs that charge is never stable, and in a larger cell the defect may not keep it.", "O₂ is taken as no richer than at 1000 K and 1 bar, and all else is at 0 K. With the Fermi level near enough to the valence-band top its energy is below zero, so it would form until it had pushed the Fermi level back. When neutral it costs about nothing, so it mixes freely with the host.", "The charge +1 is stable by only 0.10 eV, which is within this method's error, so it may not be stable at all. Only the nearest neighbours are listed, so longer bonds may be left out. In such a compound of Ti, HSE06's gap may be too wide as well as too narrow, and the levels' depths err with it. The edges' error also passes into the formation energies of charged states, and of those with a shallow or localised carrier.", "At one or more charges, the potentials at the distant atoms, on which the correction for the supercell's size is aligned, disagree among themselves. So that correction is unusually uncertain there, and the values that it's likeliest to spoil aren't given.", "The remaining notes are on the crystal's structure and ground state.", "Learned potentials relaxed some other structures of this formula and put them higher, and DFT didn't calculate them, so one may still be lower."]}, "run_times": {"this_property": ["Our DFT code, r²SCAN single point (26 atoms, 48 k-points): 7 s on 4 vCPUs (Intel Xeon 6975P-C).", "Our DFT code, HSE06 single point with band energies (26 atoms, 32 k-points, bands at 1 k-point): 62 s on 16 vCPUs (AMD EPYC).", "Our DFT code, r²SCAN single point with band energies (26 atoms, 75 k-points, bands at 4 k-points): 15 s on 4 vCPUs (Intel Xeon 6975P-C).", "Our DFT code, r²SCAN DFPT Γ-point phonons, permittivity and Born charges with their ground state (26 atoms, 48 k-points, further k-points of its own for the field's response): 72 s on 16 vCPUs (AMD EPYC).", "pydefect, finite-size charge corrections, 45 runs: 2 to 5 s each on 4 vCPUs, summing to 1.9 min.", "Our DFT code, r²SCAN relaxation of a supercell's atoms, to compare its spins, 2 runs (78 atoms, 1 k-point): 1.9 min (4 steps) and 18 min (spin-polarised, 17 steps) on 4 vCPUs (Intel Xeon).", "Its runs, timed or not, include those on the perfect crystal, and any on an element, but not those behind its hull of competing phases."]}}